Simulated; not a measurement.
{"formula": "Ca3PdZn3", "space_group": "C2/m", "property": "orbital make-up of the electronic states", "method": {"name": "r²SCAN, with Löwdin's projections of the states", "program": "our DFT code", "known_error": "In our tests on 61 crystals, our DFT code and VASP agreed within 0.05 eV on a centre and 1 point on a share nine times in ten, but another choice of orbitals often changes a share by 10 to 60% of itself, and typically moves a centre by 0.1 eV, or by 0.3 for an early metal's d and 0.7 for a metal's p."}, "notes": ["Our DFT code projects the states on free atoms' orbitals, made orthogonal by Löwdin's method, and our own script averages over energy, so counts and shares are approximate.", "A shell's centre is the mean energy of the middle 80% of its filled states, over all its element's atoms, and its marks are the means around their 10% and 90% points. Its count includes its share of the bonds, so a formally empty shell has one too.", "In our tests against measurement (in arXiv:1505.05245 and arXiv:2007.11150), r²SCAN put the d states of Zn and Cd 1.6 to 3.2 eV too high.", "Energies are from the Fermi level, and states are counted down to −12 eV, or −17 for Zn 3d. A shell may have gaps between its marks, so its centre is a mean and needn't be a level. Weight in a distant band can pull a mark far out, and the centre too.", "Densities of states are of both spins, and are converged to about 5%, except beside narrow peaks and in dips. Those at the Fermi level are averaged over about 0.1 eV, so beside a steep edge they take in its tail.", "The empty d shell of Ca is projected on for the shares, and not for the counts.", "The d shell of Ca is wide enough to take in part of the neighbours' states, so its weight at the Fermi level can be too high."], "caution": "Some of these results are doubtful; see the notes after them.", "structure": {"cell": {"a": 10.682, "b": 4.363, "c": 14.966, "beta": 108.88}, "sites": [["Ca", "4i", 0.0348, 0, 0.3881], ["Ca", "4i", 0.1085, 0, 0.9214], ["Ca", "4i", 0.2558, 0, 0.2392], ["Pd", "4i", 0.2594, 0, 0.6054], ["Zn", "4i", 0.3589, 0, 0.4629], ["Zn", "4i", 0.4038, 0, 0.9219], ["Zn", "4i", 0.446, 0, 0.7648]], "relaxed_in": "r²SCAN", "starting_structure": "a guess, made by putting other elements into a known structure and scaling its cell"}, "values": {"filled_shells": {"Pd 4d": {"electrons_per_atom": 9.7, "centre_eV": -3.06, "lower_mark_eV": -4.1, "upper_mark_eV": -2.3}, "Zn 3d": {"electrons_per_atom": 10.0, "centre_eV": -7.35, "lower_mark_eV": -7.6, "upper_mark_eV": -7.1}}, "states_at_the_fermi_level_per_eV_per_atom": 0.54, "mean_states_per_eV_per_atom_in_ranges_from_the_fermi_level": {"−1.5 to 0 eV": 0.44, "−0.3 to 0 eV": 0.58, "0 to 0.3 eV": 0.58, "0 to 1.5 eV": 0.65}, "shares_at_the_fermi_level_percent": {"Ca 3d": 44, "Pd 4d": 3, "the rest": 53}, "states_at_the_fermi_level_per_eV_per_atom_of_its_element": {"Ca 3d": 0.55, "Pd 4d": 0.11, "Zn 3d": 0.006}}, "ground_state": {"method": "r²SCAN", "program": "our DFT code", "energy_above_hull_meV_per_atom": 23, "magnetic_order": "none"}, "notes_on_the_results": {"notes": ["Within 1.5 eV of the Fermi level the density of states, per eV and atom and averaged over about 0.1 eV, is highest (0.80) at +0.90 eV. Within 1.5 eV of the Fermi level it is lowest (0.33) at −0.85 eV.", "The rest of the states lies in shells that aren't named, such as most elements' outer s, or in no orbital, as between the atoms. At the Fermi level it is so large that the named shells are a poor description. Most metals' empty p shells aren't projected on, so their neighbours' counts and shares take in part of that weight."]}, "run_times": {"this_property": ["Our DFT code, r²SCAN single point with density of states, 2 runs (14 atoms, 9×9×9 k-mesh, 17×17×17 k-mesh for the density of states): 3.6 to 3.7 min each on 16 vCPUs (AMD EPYC).", "Of these, the runs added for the analysis of the shells (methods run: r²SCAN) used 58 vCPU-minutes.", "Of these, the runs added for the analysis of the Fermi level (methods run: r²SCAN) used 60 vCPU-minutes.", "A calculation may also rest on runs that weren't added for it."]}}